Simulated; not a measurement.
{"title": "A matched pair for the selective deposition of Ru: Ru(EtCp)₂, with no inhibitor, on NH-covered TiN and on SiOCH", "precursor": "Ru(EtCp)₂ [bis(ethylcyclopentadienyl)ruthenium]", "co-reactant": "H₂ [hydrogen]", "series": ["Selective deposition: Ru(EtCp)₂ [bis(ethylcyclopentadienyl)ruthenium], with no inhibitor, on two surfaces. The first is each member in turn, and the second is methylated amorphous SiO₂ (a model of SiOCH), with 2.8 Si–CH₃ and 1.4 OH per nm²"], "method": "Plane-wave PAW DFT, on periodic slabs. Learned potentials quenched any glass and proposed the poses and paths, and r²SCAN+rVV10 refined the lowest, so it gives the structures, bond lengths and charges. The other functionals' energies are single points on those structures, with hybrids only where the slab has a gap. A lower pose or path may exist, and only a few sorts of first reaction were searched.", "known_errors": "Such calculations failed our test of whether they predict a measured selectivity. A kinetic rule, which we fixed beforehand, turned their energies into a call of growth on one surface, on the other, or with no selectivity. It was right for 22 of 50 published cases (44%), where always saying “no selectivity” is right for 25. Of the 25 selective cases it got 6 and had 3 backwards, and it called 9 of the other 25 selective. Where all the functionals agreed it was right for 19 of 38. On 24 further cases it got 11, as does that same guess. This tests the slabs, the energies and that rule together, and says nothing of any one energy's accuracy. The simpler comparisons of rates that are given here weren't tested themselves, and neither they nor the methods' agreement should be read as a forecast of whether or where a film grows. Each surface is one small, ideal patch, which is taken to stay as it is. A rate is that of the most reactive site that was found, however scarce, so a face with few such sites can seem as reactive as one with many. Steps, grain boundaries, dirt, later reactions, the precursor's decomposition in the gas and the growth of nuclei are left out, so a ratio of first steps' rates isn't a film's selectivity. This method's transition states missed our check against measurements: r²SCAN+rVV10 put 18 of 19, mostly of small molecules on silicon and metals, lower against the gas than experiments do, and was off by 0.38 eV on average (76% of their mean size, or 3.7 decades in a rate at 250 °C), and rev-vdW-DF2 by 0.30 eV (59%). A second check judged r²SCAN+rVV10's mean errors by pass marks that we fixed beforehand. Its measurements are mostly of small molecules, and its desorptions mostly of weakly bound ones, near 200 K. The 55 free-energy barriers to desorption from metals were 22% off, mostly too high, which passes, but is no better than guessing one value for all (rev-vdW-DF2 was 30% off, mostly too low, and misses). Without Au and Ag r²SCAN+rVV10's error is 32%, which would miss. The 31 on bare oxides and graphite were 18% off, which passes (rev-vdW-DF2 was 29% off, and misses). The 20 prefactors of desorption were 1.5 decades off, mostly too high, which only just passes, but is no better than guessing one value for all. The 16 free-energy barriers to a first reaction on metals were 26% off, mostly too low, which misses (rev-vdW-DF2 was 26% off, mostly too low, and misses). The 14 free-energy barriers to a layer's decomposition on metals were 51% off, mostly too high, which misses, and is no better than guessing one value for all (rev-vdW-DF2 was 50% off, and misses). The worst was four times too high, in a perfect layer that left its fragments no free site, and 3 more layers gave no value. The 10 chances that a precursor reacts at a collision were 4.2 decades off, too high in 8, which misses, and is no better than guessing one value for all (rev-vdW-DF2 was 4.0 decades off, too high in 8, and misses). About half of those references are our estimates from the dose that saturates a face, whereas the calculation is for its best site. The 12 chances that H₂ or CH₄ reacts at a collision with a metal were 1.6 decades off, too high in 12, which passes (rev-vdW-DF2 was 1.0 decades off, too high in 10, and passes). The 43 full layers' densities were 27% off, which misses. On metals the outcome was right for 42 of 43 molecules that react on heating, and 18 of 27 that leave whole, which misses. Another 5 of its slowest cases hadn't ended. No rate was checked for a precursor of Mo, Ru or Hf, on a native oxide, or for any precursor on a layer. The SiOCH slab may not be in its lowest form. ", "definitions": "Energies are electronic ones, in eV, with no zero-point term. A binding energy, a top and a reaction energy count from the surface and the molecule apart, and are negative where they lie lower. A reaction's top is its highest saddle, or what stands in for one, and its products may lie higher still. Its barrier is that top above the whole molecule's bound state, as it's given. No barrier was searched between that state and the gas or a path's start, so the desorption barrier is taken as the binding's size. A reaction's values are those of the site where its path was followed, and its product may lie lower at another. A table of the fastest reaction's rates takes each method's own fastest at each temperature. A star marks what is bound to the surface, and ·H a molecule or ligand that has taken up a hydrogen.", "rates": {"about": "Rates are by transition-state theory, from each named method's energies on r²SCAN+rVV10's structures, with a value for each temperature. The spread is the range of the methods' logarithms. rev-vdW-DF2 and optB88-vdW are close kin, so their agreement shows little. Gases are ideal, with their translation, rigid rotation, symmetry number and spin. Calculated vibrations are r²SCAN+rVV10's harmonic ones, of the whole molecule and of the surface's light atoms that it engages. A small imaginary one counts as real, and any under 50 cm⁻¹ is raised to that. Every site is taken to cover 0.2 nm², to match the calculated one, to ignore its neighbours and to trap each molecule that strikes it while it's empty. Desorption follows from that by detailed balance. “At once” marks a constant over kT/h, about 10¹³ s⁻¹, where this theory fails and no spread is given. A reaction's rate is how fast an unreacted site is converted for good, if that were its only reaction. A product can fall back until its by-product leaves, or until a further step uses it up, which is assumed to take a second. Only the time that a site spends unreacted is counted, so a rate can exceed that step's. The rate includes the wait for a molecule, so it can't exceed the collisions, and methods that all reach that limit may still differ on the barrier. Tunnelling, other conformers and a weakly bound molecule's free gliding are left out, so the spread isn't the whole error. These are single steps on an ideal face, and not rates of growth.", "celsius": [150, 250, 350], "pressures_Pa": {"precursor": 10, "co-reactant": 100}}, "surfaces": {"NH-covered TiN": {"is": "TiN(111), with a full layer of NH in the places of the next N", "note": "The full, ordered layer is an idealised ending.", "work_function_eV": {"r²SCAN+rVV10": 2.49}}, "SiOCH": {"is": "methylated amorphous SiO₂ (a model of SiOCH), with 2.8 Si–CH₃ and 1.4 OH per nm²", "note": "This is one patch of 1.5 nm² of one glass, whose sites differ from each other and from other patches'. It has strained small rings, and hollows about 5 Å deep. Its methyls are all on top, where a real low-k film also has them inside, and often pores.", "slab's_band_edges_from_the_vacuum_eV": {"r²SCAN+rVV10": {"highest_filled": -7.73, "lowest_empty": -1.43}, "HSE06-D3(BJ)": {"highest_filled": -8.57, "lowest_empty": -1.24}}}}, "precursor_on_the_clean_surfaces": {"NH-covered TiN": {"cell": "0.93 nm², 120 atoms before the gas, 3×3 k-points and 540 eV", "whole_molecule": {"held_by": "no bond or hydrogen bond, going by distances", "shortest_distances_Å": {"its H to the face's H": 1.94}, "bader_charge_of_the_bound_molecule_e": -0.02, "binding_energy_eV": {"r²SCAN+rVV10": -1.01, "rev-vdW-DF2": -0.88, "optB88-vdW": -1.19, "spread": "0.31 eV (31%)"}, "vibrations": "calculated", "desorption": {"log10_prefactor_per_second_at_250_C": 17.5, "log10_rate_constant_per_second": {"r²SCAN+rVV10": [6.6, 8.7, 10.1], "rev-vdW-DF2": [8.2, 10.0, 11.2], "optB88-vdW": [4.5, 7.0, 8.7], "spread": [3.7, 3.0, 2.5]}}}, "fastest_reaction_by_r²SCAN+rVV10_at_250_C": {"equation": "N–H* + Ru(EtCp)₂ → N–Ru(EtCp)* + EtCpH", "doubts": ["Some of these results are doubtful; see the notes after them."], "sort": "exchange of its EtCp with the face's N–H", "lengths_at_its_top_Å": {"N–H, parting": 1.56, "H–C, forming": 2.64, "Ru–N, forming": 2.35}, "barrier_eV": {"r²SCAN+rVV10": 3.22, "rev-vdW-DF2": 3.13, "optB88-vdW": 3.06, "spread": "0.16 eV (5%)"}, "top_eV": {"r²SCAN+rVV10": 2.21, "rev-vdW-DF2": 2.25, "optB88-vdW": 1.87, "spread": "0.38 eV (17%)"}, "reaction_energy_with_the_by_product_in_the_gas_eV": {"r²SCAN+rVV10": 0.76, "rev-vdW-DF2": 0.7, "optB88-vdW": 0.55, "spread": "0.21 eV (28%)"}, "desorption_barrier_of_the_by_product_eV": "The products lie under 0.1 eV higher apart than where the path ended, which may be a strained state.", "vibrations": "calculated", "log10_prefactor_per_second_at_250_C": 13.8, "notes_on_the_results": {"doubts": ["On its path the molecule comes near its periodic image, so the values include that contact."]}}, "log10_rate_of_the_fastest_reaction_per_site_per_second": {"r²SCAN+rVV10": [-25.4, -20.5, -17.2], "rev-vdW-DF2": [-25.9, -20.9, -17.5], "optB88-vdW": [-21.5, -17.2, -14.4], "spread": [4.4, 3.7, 3.1]}}, "SiOCH": {"cell": "1.45 nm², 109 atoms before the gas, 1×1 k-points and 540 eV", "whole_molecule": {"held_by": "no bond or hydrogen bond, going by distances", "shortest_distances_Å": {"its C to the face's H": 2.1}, "bader_charge_of_the_bound_molecule_e": 0.03, "binding_energy_eV": {"r²SCAN+rVV10": -0.84, "rev-vdW-DF2": -0.77, "optB88-vdW": -1.1, "HSE06-D3(BJ)": -0.97, "ωB97M-V": -0.9, "spread": "0.33 eV (39%)"}, "vibrations": "calculated", "desorption": {"log10_prefactor_per_second_at_250_C": 17.3, "log10_rate_constant_per_second": {"r²SCAN+rVV10": [8.6, 10.3, 11.4], "rev-vdW-DF2": [9.3, 10.9, 11.9], "optB88-vdW": [5.5, 7.8, 9.3], "HSE06-D3(BJ)": [7.0, 9.0, 10.3], "ωB97M-V": [7.8, 9.6, 10.8], "spread": [3.8, 3.1, 2.6]}}}, "fastest_reaction_by_r²SCAN+rVV10_at_250_C": {"equation": "O–H* + Ru(EtCp)₂ → O–Ru(EtCp)* + EtCpH", "doubts": ["Some of these results are doubtful; see the notes after them."], "sort": "exchange of its EtCp with the face's O–H", "lengths_at_its_top_Å": {"O–H, parting": 1.24, "H–C, forming": 1.35, "Ru–O, forming": 2.17}, "barrier_eV": {"r²SCAN+rVV10": 2.02, "rev-vdW-DF2": 1.98, "optB88-vdW": 1.91, "HSE06-D3(BJ)": 2.21, "ωB97M-V": 2.35, "spread": "0.44 eV (22%)"}, "top_eV": {"r²SCAN+rVV10": 1.18, "rev-vdW-DF2": 1.2, "optB88-vdW": 0.81, "HSE06-D3(BJ)": 1.24, "ωB97M-V": 1.44, "spread": "0.63 eV (53%)"}, "reaction_energy_with_the_by_product_in_the_gas_eV": {"r²SCAN+rVV10": 1.98, "rev-vdW-DF2": 1.89, "optB88-vdW": 1.57, "HSE06-D3(BJ)": 1.96, "ωB97M-V": 2.02, "spread": "0.45 eV (23%)"}, "desorption_barrier_of_the_by_product_eV": {"r²SCAN+rVV10": 1.73, "rev-vdW-DF2": 1.62, "optB88-vdW": 1.71, "HSE06-D3(BJ)": 1.57, "ωB97M-V": 1.57, "spread": "0.16 eV (9%)"}, "vibrations": "calculated", "log10_prefactor_per_second_at_250_C": 12.2, "notes_on_the_results": {"doubts": ["A stretch of its way has no located saddle, and a higher one may lie there."]}}, "log10_rate_of_the_fastest_reaction_per_site_per_second": {"r²SCAN+rVV10": [-18.6, -14.5, -11.5], "rev-vdW-DF2": [-17.8, -13.6, -10.9], "optB88-vdW": [-13.9, -10.6, -8.3], "HSE06-D3(BJ)": [-18.7, -14.3, -11.4], "ωB97M-V": [-19.5, -15.1, -12.5], "spread": [5.6, 4.5, 4.2]}}}, "co_reactant_on_the_clean_surface": {"NH-covered TiN": {"cell": "0.93 nm², 120 atoms before the gas, 3×3 k-points and 540 eV", "whole_molecule": {"held_by": "no bond or hydrogen bond, going by distances", "shortest_distances_Å": {"its H to the face's H": 2.31}, "bader_charge_of_the_bound_molecule_e": 0.0, "binding_energy_eV": {"r²SCAN+rVV10": -0.06, "rev-vdW-DF2": -0.06, "optB88-vdW": -0.07, "spread": "0.01 eV"}, "vibrations": "calculated", "desorption": {"log10_rate_constant_per_second": {"r²SCAN+rVV10": ["at once", "at once", 13.0], "rev-vdW-DF2": ["at once", 13.0, 13.0], "optB88-vdW": [12.9, 12.9, 12.8], "spread": [null, null, 0.2]}}}, "reactions": "None was found, of the sorts that are searched."}}, "co_reactant_on_what_the_precursor_leaves_at_250_C": {"SiOCH": {"the_fragment": "It's the product of O–H* + Ru(EtCp)₂ → O–Ru(EtCp)* + EtCpH. The fragment is taken as given. By r²SCAN+rVV10 at 250 °C and 10 Pa it forms at 10^-14.5 s⁻¹ for each site. That first reaction has doubts of its own. An atom that is called the face's may be the fragment's.", "cell": "1.45 nm², 125 atoms before the gas, 1×1 k-points and 540 eV", "whole_molecule": {"held_by": "2 bonds between its H and the face's Ru", "shortest_distances_Å": {"its H to the face's Ru": 1.72}, "its_most_stretched_bond": "H–H, by 15%", "bader_charge_of_the_bound_molecule_e": -0.03, "binding_energy_eV": {"r²SCAN+rVV10": -0.53, "rev-vdW-DF2": -0.43, "optB88-vdW": -0.41, "HSE06-D3(BJ)": -0.53, "ωB97M-V": -0.49, "spread": "0.12 eV (23%)"}, "vibrations": "calculated", "desorption": {"log10_prefactor_per_second_at_250_C": 15.3, "log10_rate_constant_per_second": {"r²SCAN+rVV10": [10.1, 11.1, 11.8], "rev-vdW-DF2": [11.3, 12.1, 12.6], "optB88-vdW": [11.5, 12.2, 12.7], "HSE06-D3(BJ)": [10.1, 11.1, 11.8], "ωB97M-V": [10.6, 11.5, 12.1], "spread": [1.4, 1.1, 0.9]}}}, "fastest_reaction_by_r²SCAN+rVV10_at_250_C": {"equation": "Ru(EtCp)* + H₂ → RuH* + EtCpH", "doubts": ["Some of these results are doubtful; see the notes after them."], "sort": "transfer of its hydrogen to the fragment's EtCp", "lengths_at_its_top_Å": {"H–H, parting": 2.02, "H–C, forming": 1.5, "Ru–H, forming": 1.54}, "reaction_energy_with_the_by_product_in_the_gas_eV": {"r²SCAN+rVV10": 3.14, "rev-vdW-DF2": 3.48, "optB88-vdW": 3.49, "HSE06-D3(BJ)": 3.05, "ωB97M-V": 3.08, "spread": "0.44 eV (14%)"}, "the_same_with_the_product_settled_to_a_lower_form_which_the_rates_do_not_use_eV": {"r²SCAN+rVV10": 3.03, "rev-vdW-DF2": 3.35, "optB88-vdW": 3.36, "HSE06-D3(BJ)": 2.93, "ωB97M-V": 2.91, "spread": "0.45 eV (15%)"}, "desorption_barrier_of_the_by_product_eV": {"r²SCAN+rVV10": 3.23, "rev-vdW-DF2": 3.51, "optB88-vdW": 3.51, "HSE06-D3(BJ)": 3.06, "ωB97M-V": 2.91, "spread": "0.60 eV (19%)"}, "vibrations": "calculated", "log10_prefactor_per_second_at_250_C": 13.3, "notes_on_the_results": {"doubts": ["By r²SCAN+rVV10 at 250 °C its product mostly falls back, so its rate rests on the assumed further step, and would be higher if that is quicker.", "Another proposed path, which might be lower, came to nothing in DFT.", "The total spin changes on its way, and that crossing wasn't calculated."]}}, "other_reactions": [{"equation": "Ru(EtCp)* + H₂ → RuH(EtCp)* + H*, with that H on an atom that held the fragment", "doubts": ["Some of these results are doubtful; see the notes after them."], "r²SCAN+rVV10": {"reaction_energy_eV": 0.22}, "notes_on_the_results": {"doubts": ["At 250 °C its product mostly falls back.", "Its reaction energy is that of a lower form of the product, to which no way was calculated."]}}]}}, "comparison": {"about": "These are calculated steps on ideal slabs, and no forecast of whether or where a film grows, even where the methods agree. A rule that we built on such steps called 22 of 50 published cases of selective deposition rightly (44%), where always saying “no selectivity” gets 25. What follows comes from the same states as the rates above. The precursor's uptake is how often an empty site gains it for at least a second. Where the bound molecule stays that long, every collision is assumed to count, less any that a calculated saddle before that state turns back. Otherwise it's the collisions times the chance of its likeliest reaction that leaves its central atom there. It has a range where a product can fall back or carry that atom off, or where the whole molecule, if it ignored its neighbours, would fill most sites but leaves within a second, as the further step that uses that state up takes a second or no time. Where r²SCAN+rVV10 has a by-product leave within that second, its calculated exit is the further step, and gives no range.", "log10_of_the_precursor's_uptake_on_NH-covered TiN_over_that_on_SiOCH": {"r²SCAN+rVV10": ["-10.7 to -6.8", -6.0, -5.7], "rev-vdW-DF2": ["-11.0 to -8.1", -7.3, -6.6], "optB88-vdW": ["-11.1 to -7.4", -6.6, -6.2], "spread": [1.3, 1.3, 0.9]}, "at_250_C": "By r²SCAN+rVV10, on NH-covered TiN the precursor is taken up by reacting (N–H* + Ru(EtCp)₂ → N–Ru(EtCp)* + EtCpH), at under 10^-10 s⁻¹. On NH-covered TiN that reaction may have an easier way than the one that is given, so the rate may be too low. On SiOCH the precursor is taken up by reacting (O–H* + Ru(EtCp)₂ → O–Ru(EtCp)* + EtCpH), at under 10^-10 s⁻¹. On SiOCH part of that reaction's way has no calculated top, so the rate may be too high. Its calculated uptake is at least tenfold faster on SiOCH by all 3 methods. It's under 10^-4 s⁻¹ on both by all 3 methods."}, "run_times": {"about": "Measured hours of all the calculations that this pair draws on, most of which other records share. A card is a GPU.", "programs": ["dft", "dft", "PET-MAD-S 1.6.0", "dft-python", "simple-dftd3 1.7"], "r²SCAN+rVV10": {"core_hours": 880.52, "card_hours": 0.04}, "rev-vdW-DF2": {"core_hours": 39.14}, "optB88-vdW": {"core_hours": 67.21}, "HSE06-D3(BJ)": {"core_hours": 10.07, "card_hours": 0.12}, "ωB97M-V": {"core_hours": 32.08, "card_hours": 0.28}, "searches, and other runs": {"core_hours": 171.33, "card_hours": 0.1}}}